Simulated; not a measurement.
{"formula": "Mg2Cu", "space_group": "Fddd", "property": "relaxed structure and ground state", "method": {"name": "PBE0", "program": "dft", "in_general": "The crystal is relaxed with density functional theory in a plane-wave PAW code, using PBE0, a hybrid functional with a quarter of exact exchange, with spin. DFT starts from a learned potential's guess (PET-MAD or PET-OMat) where that lies near the starting structure, and from the starting structure too where the guess goes far. A few collinear magnetic orders are tried wherever a moment survives, and the relaxation keeps the starting symmetry unless such an order lowers it. All this is at 0 K, for perfectly ordered crystals, without zero-point energy, spin–orbit coupling, a Hubbard U or long-range dispersion forces. Here r²SCAN relaxes each crystal first and searches its magnetic orders. PBE0 then relaxes it again on a coarser k-mesh, and its energy is corrected to the usual mesh by the change that r²SCAN shows between the two. In HSE06, where we tested it, that leaves an error of about 2 meV per atom in an insulator, and up to 20 in a metal. Where both functionals give a crystal no moments and a gap of over 0.15 eV, and r²SCAN shows that the coarser mesh displaces its structure, that is corrected in the same way."}, "notes": ["PBE0 began from r²SCAN's result, and ran on a coarser k-mesh. Its energy is corrected to the usual mesh by the change that r²SCAN shows between the two, which in a metal leaves it uncertain by 5 to 20 meV per atom."], "structure": {"origin_choice": 2, "cell": {"a": 5.278, "b": 9.064, "c": 18.279}, "sites": [["Mg", "16f", 0.125, 0.2907, 0.125], ["Mg", "16g", 0.125, 0.125, 0.5406], ["Cu", "16g", 0.125, 0.125, 0.2516]], "relaxed_in": "PBE0", "starting_structure": "a measured one from the Crystallography Open Database", "before_relaxation": {"space_group": "Fddd", "origin_choice": 2, "cell": {"a": 5.284, "b": 9.07, "c": 18.25}, "sites": [["Mg", "16f", 0.125, 0.286, 0.125], ["Mg", "16g", 0.125, 0.125, 0.536], ["Cu", "16g", 0.125, 0.125, 0.253]]}}, "values": {"volume_Å3_per_atom": 18.22, "density_g_per_cm3": 3.41, "formation_energy_eV_per_atom": -0.112, "band_gap_eV": 0.0, "magnetic_order": "none"}, "measured": ["Measured at an unlisted temperature: a = 5.284 Å, b = 9.070 Å and c = 18.250 Å (Zeitschrift für Metallkunde 42, 321, 1951; COD 1525235). The relaxed volume is the same. In the measured cell, the relaxed fractional coordinates put every atom within 0.09 Å of its measured place."], "notes_on_the_results": {"notes": ["Relaxed Mg₂Cu: space group Fddd, 12 atoms in the primitive cell, 18.22 Å³ per atom, 3.41 g/cm³", "Neighbours: Mg1 has 4 Cu (2 at 2.72 and 2 at 2.76 Å) and 11 Mg at 3.00 to 3.41 Å. Mg2 has 4 Cu (2 at 2.72 and 2 at 2.75 Å) and 11 Mg at 3.01 to 3.41 Å. Cu has 2 Cu at 2.62 Å and 8 Mg (4 at 2.72, 2 at 2.75 and 2 at 2.76 Å).", "Formation energy: −0.112 eV per atom, from hcp Mg (space group P6_3/mmc) and fcc Cu (space group Fm-3m).", "Magnetism: no moments. No lower state with moments came from a search in r²SCAN.", "r²SCAN had relaxed the crystal to 17.74 Å³ per atom.", "Band gap (PBE0): none, so it is a metal."]}, "run_times": {"this_calculation": ["r²SCAN single point, 6 runs (12 atoms): from 13 s (189 k-points, light settings) to 33 s (384 k-points) on 4 vCPUs, summing to 2.4 min.", "r²SCAN single point (12 atoms, 448 k-points): 12 s on 16 vCPUs (Intel Xeon).", "r²SCAN relaxation, 2 runs (12 atoms, 4 steps): 7 s (192 k-points) and 21 s (448 k-points) on 16 vCPUs.", "PBE0 relaxation (12 atoms, 75 k-points, 4 steps): 3.4 min on 16 vCPUs (AMD EPYC).", "Together these used 74 vCPU-minutes."]}}